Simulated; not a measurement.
{"formula": "NiPtO2", "space_group": "R-3m", "property": "magnetocrystalline anisotropy and orbital moments", "method": {"name": "r²SCAN with spin–orbit coupling, by second variation with a local stand-in for r²SCAN's exchange–correlation kernel in the spins' response", "program": "dft", "known_error": "On 20 ferromagnetic metals in our tests, given their measured structures and orders, it had the measured easy direction for 15 and the anisotropy constant within a factor of two for 10, but another order can reverse its sign."}, "notes": ["The finest k-mesh has 7,744 points, with 38 empty bands and a smearing of 0.1 eV.", "The remaining notes are on the crystal's structure and ground state.", "r²SCAN+U can choose the wrong magnetic order, or give one to a crystal that really has none."], "caution": "The crystal's structure or ground state is in some doubt; see the notes after the results.", "values": {"anisotropy_constant_MJ_per_m3": null}, "structure": {"cell": {"a": 2.886, "c": 18.018}, "sites": [["Ni", "3a", 0, 0, 0], ["Pt", "3b", 0, 0, 0.5], ["O", "6c", 0, 0, 0.3918]], "relaxed_in": "r²SCAN+U (U = 2.4 eV on Ni)", "starting_structure": "a calculated one from the Materials Project"}, "ground_state": {"method": "r²SCAN+U", "program": "dft", "energy_above_hull_meV_per_atom": 2, "magnetic_order": "ferromagnetic"}, "notes_on_the_results": {"notes": ["None of the figures below is given as a value, since it is an oxide or a halide that comes out as a metal, which is often false and then spoils the anisotropy.", "Spin–orbit coupling is added to the collinear state by second variation. In r²SCAN the spin moments within atomic spheres are Ni 1.18, Pt −0.11 μB. This calculation leaves out the U, so its moments and gap differ from the ground state's. The net spin moment gives μ₀M = 0.29 T.", "The easy axis comes out as c. Spins at right angles to it, along a, cost 1.14 meV per magnetic atom more, so K = 4.23 MJ/m³, to within about 0.44 from the k-points and their smearing.", "Orbital moments within atomic spheres, in second variation, with the spins along c and then along a, and positive where parallel to the atom's spin: Ni 0.064 and 0.054; Pt 0.084 and 0.038 μB.", "The remaining notes are on the crystal's structure and ground state.", "The crystal comes out as a metal with its U, which suits insulators: a U favours moments, and an order of charges or orbitals that would open a gap can be missed."]}, "run_times": {"this_property": ["r²SCAN single point with force-theorem magnetic anisotropy (4 atoms, 968 k-points, spin-polarised): 64 s on 4 vCPUs (Intel Xeon).", "r²SCAN single point with force-theorem magnetic anisotropy (4 atoms, 968 k-points, 7,744-point k-mesh for the non-self-consistent bands, spin-polarised): 2.5 min on 16 vCPUs (Intel Xeon).", "pymatgen, Ewald sums of magnetic dipoles: 2 s on 4 vCPUs (Intel Xeon).", "Together these used 44 vCPU-minutes."]}}